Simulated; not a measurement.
{"formula": "CoPdO2", "space_group": "R-3m", "property": "core-level shift in X-ray photoemission", "of": {"line": "Pd 3d", "reference": "palladium, in space group 225"}, "method": {"name": "r²SCAN without a U or spin–orbit coupling, with a core electron lifted to the Fermi level on one atom in a supercell of 64 atoms, and the valence electrons relaxed (ΔSCF). Our own script subtracts the reference crystal's result", "program": "VASP 6.6.1", "known_error": "In our tests on 43 lines of metals it missed the measured shifts by 0.3 eV on average, and Pd's and Pt's in intermetallics were about 0.6 too high."}, "notes": ["A positive shift is a higher binding energy than the reference's. The initial-state part is from the level's depth in the ground state, and the screening part is positive where the hole is screened less well than in the reference. Satellites, vibrations and surfaces are left out.", "The level's depth is from the crystal's own cell, and the screening part from two runs of the supercell with the same settings, with the hole and without. There the hole's atom is a species of its own, and the others may have softer PAW files.", "The reference was calculated at its measured structure."], "caution": "The crystal's structure or ground state is in some doubt; see the notes after the results.", "structure": {"cell": {"a": 2.829, "c": 17.764}, "sites": [["Co", "3a", 0, 0, 0], ["Pd", "3b", 0, 0, 0.5], ["O", "6c", 0, 0, 0.3877]], "relaxed_in": "r²SCAN+U (U = 2.3 eV on Co)", "starting_structure": "a calculated one from the Materials Project"}, "values": {"binding_energy_from_the_fermi_level_eV": 335.95, "binding_energy_shift_eV": 0.87, "initial_state_part_eV": 0.61, "screening_part_eV": 0.26, "counted_from": "the Fermi level", "reference_counted_from": "the Fermi level"}, "ground_state": {"method": "r²SCAN+U", "program": "our DFT code", "energy_above_hull_meV_per_atom": 0, "magnetic_order": "none"}, "notes_on_the_results": {"notes": ["The remaining notes are on the crystal's structure and ground state.", "The crystal comes out as a metal with its U, which suits insulators: a U favours moments, and an order of charges or orbitals that would open a gap can be missed."]}, "run_times": {"this_property": ["VASP, r²SCAN ground state with its core levels, 2 runs: 15 s (1 atom, 24×24×24 k-mesh) and 2.4 min (4 atoms, 5,776 k-points) on 16 vCPUs (AMD EPYC).", "VASP, r²SCAN ΔSCF core-level binding energy from a ground state and a core-hole run, 2 runs: 4.9 min (27 atoms, 4×4×4 k-mesh) and 12 min (64 atoms, 50 k-points) on 16 vCPUs.", "Together these used 5.1 vCPU-hours.", "Its runs, timed or not, include those on its reference."]}}